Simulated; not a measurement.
{"formula": "SrFeOsO6", "space_group": "P312", "property": "orbital make-up of the electronic states", "method": {"name": "r²SCAN+U (U = 2.5 eV on Fe), with Löwdin's projections of the states", "program": "our DFT code", "known_error": "In our tests on eleven compounds of Cr to Ni, VASP's U, which acts on other orbitals than our DFT code's, gave the d states 1 to 9 points more of the valence edge, in one made the lowest empty state another band's, and moved the d states' centre up by up to 0.4 eV and the anion's p down by up to 0.6 in the five where those were compared, while another choice of orbitals often changes a share by 10 to 60% of itself."}, "notes": ["Our DFT code projects the states on free atoms' orbitals, made orthogonal by Löwdin's method, and our own script averages over energy, so counts and shares are approximate.", "A shell's centre is the mean energy of the middle 80% of its filled states, over all its element's atoms, and its marks are the means around their 10% and 90% points. Its count includes its share of the bonds, so a formally empty shell has one too.", "What a shell has below the lowest energy that is counted, as in the 2s bands of N, O and F, is left out, so its count can be short.", "Energies are from the Fermi level, and states are counted down to −12 eV. A shell may have gaps between its marks, so its centre is a mean and needn't be a level. Weight in a distant band can pull a mark far out, and the centre too.", "The U lowers the filled states of the shell that it acts on and raises the empty ones, so these figures depend on its size.", "Densities of states are of both spins, and are converged to about 5%, except beside narrow peaks and in dips. Those at the Fermi level are averaged over about 0.1 eV, so beside a steep edge they take in its tail.", "The rest of the states lies in shells that aren't named, such as most elements' outer s, or in no orbital, as between the atoms. Most metals' empty p shells aren't projected on, so their neighbours' counts and shares take in part of that weight.", "The empty d shell of Sr is projected on for the shares, and not for the counts.", "The d shell of Sr is wide enough to take in part of the neighbours' states, so its weight at the Fermi level can be too high.", "These states are calculated without spin–orbit coupling, which would split Os 5d.", "The remaining notes are on the crystal's structure and ground state.", "The magnetic orders were compared without spin–orbit coupling, which is strong on Os, and can change which is lowest.", "r²SCAN+U can choose the wrong magnetic order, or give one to a crystal that really has none."], "caution": "The crystal's structure or ground state is in some doubt; see the notes after the results.", "values": {"filled_shells": {"Fe 3d": {"electrons_per_atom": 5.6, "centre_eV": -6.37, "lower_mark_eV": -7.8, "upper_mark_eV": -2.4}, "Os 5d": {"electrons_per_atom": 4.8, "centre_eV": -6.31, "lower_mark_eV": -7.5, "upper_mark_eV": -1.8}, "O 2p": {"electrons_per_atom": 4.9, "centre_eV": -3.77, "lower_mark_eV": -7.0, "upper_mark_eV": -1.8}}, "states_at_the_fermi_level_per_eV_per_atom": 0.25, "mean_states_per_eV_per_atom_in_ranges_from_the_fermi_level": {"−1.5 to 0 eV": 0.22, "−0.3 to 0 eV": 0.32, "0 to 0.3 eV": 0.35, "0 to 1.5 eV": 0.37}, "shares_at_the_fermi_level_percent": {"Os 5d": 44, "O 2p": 41, "Fe 3d": 9, "Sr 4d": 2, "the rest": 4}, "states_at_the_fermi_level_per_eV_per_atom_of_its_element": {"Sr 4d": 0.035, "Fe 3d": 0.21, "Os 5d": 1.0, "O 2p": 0.15}}, "structure": {"cell": {"a": 5.206, "c": 5.274}, "sites": [["Sr", "1a", 0, 0, 0], ["Fe", "1d", "1/3", "2/3", 0.5], ["Os", "1f", "2/3", "1/3", 0.5], ["O", "6l", 0.3902, 0.0176, 0.7012]], "relaxed_in": "r²SCAN+U (U = 2.5 eV on Fe)", "starting_structure": "a calculated one from the Alexandria database"}, "ground_state": {"method": "r²SCAN+U", "program": "our DFT code", "energy_above_hull_meV_per_atom": 41, "magnetic_order": "ferrimagnetic", "kind_of_order_is_decided_in_this_method": false}, "notes_on_the_results": {"notes": ["Within 1.5 eV of the Fermi level the density of states, per eV and atom and averaged over about 0.1 eV, is highest (0.63) at −1.05 eV. It stays above half of that from −1.28 to −0.93 eV. Within 1.5 eV of the Fermi level it is lowest (0.000) at the upper end of that range.", "The remaining notes are on the crystal's structure and ground state.", "The magnetic order is undecided, since the lowest states are too close to rank with confidence.", "The electrons with a U may settle in several states, and this is the lowest that a search found in this cell.", "The crystal comes out as a metal with its U, which suits insulators: a U favours moments, and an order of charges or orbitals that would open a gap can be missed."]}, "run_times": {"this_property": ["Our DFT code, r²SCAN+U single point with density of states, 2 runs (9 atoms, 448 k-points, 2,925-point k-mesh for the density of states, spin-polarised): 72 to 87 s each on 16 vCPUs (AMD EPYC).", "Of these, the runs added for the analysis of the shells (methods run: r²SCAN+U) used 23 vCPU-minutes.", "Of these, the runs added for the analysis of the Fermi level (methods run: r²SCAN+U) used 19 vCPU-minutes.", "A calculation may also rest on runs that weren't added for it."]}}